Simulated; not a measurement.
{"formula": "K3MgCd2Cl9", "space_group": "P-3m1", "property": "electric field gradients and quadrupole couplings", "method": {"name": "r²SCAN+rVV10", "program": "dft", "known_error": "In our tests on 74 crystals, 83 quadrupole couplings of various elements lay typically 10% from the measured ones, and within 25% four times in five, though small ones can be far off."}, "notes": ["The gradients are for atoms at rest. Vzz is the tensor's principal value of largest size. A coupling is the size of eQVzz/h, for the isotope's tabulated quadrupole moment Q (Stone, IAEA, INDC(NDS)-0833, 2021). A site's number counts its element's sites in the structure's order.", "The remaining notes are on the crystal's structure and ground state.", "The gap of a halide in r²SCAN+rVV10 is typically 25 to 35% too narrow, by our tests."], "values": {"sites": {"K1": {"Vzz_1e21_V_per_m2": -0.008, "asymmetry": 0.0, "isotope": "39K", "quadrupole_coupling_size_MHz": 0.012, "highest_NQR_line_MHz": 0.006}, "K2": {"Vzz_1e21_V_per_m2": 0.007, "asymmetry": 0.0, "isotope": "39K", "quadrupole_coupling_size_MHz": 0.01, "highest_NQR_line_MHz": 0.005}, "Mg": {"Vzz_1e21_V_per_m2": 0.042, "asymmetry": 0.0, "isotope": "25Mg", "quadrupole_coupling_size_MHz": 0.202, "highest_NQR_line_MHz": 0.061}, "Cd": {"Vzz_1e21_V_per_m2": -0.145, "asymmetry": 0.0}, "Cl1": {"Vzz_1e21_V_per_m2": 11.3, "asymmetry": 0.0, "Vzz_axis": "towards a neighbouring Cd", "isotope": "35Cl", "quadrupole_coupling_size_MHz": 22.3, "highest_NQR_line_MHz": 11.1}, "Cl2": {"Vzz_1e21_V_per_m2": 9.54, "asymmetry": 0.0, "Vzz_axis": "along its bonds to Cd and Mg", "isotope": "35Cl", "quadrupole_coupling_size_MHz": 18.8, "highest_NQR_line_MHz": 9.42}}}, "structure": {"cell": {"a": 7.189, "c": 8.81}, "sites": [["K", "1a", 0, 0, 0], ["K", "2d", "1/3", "2/3", 0.3309], ["Mg", "1b", 0, 0, 0.5], ["Cd", "2d", "1/3", "2/3", 0.8263], ["Cl", "3e", 0.5, 0, 0], ["Cl", "6i", 0.1624, 0.8376, 0.6612]], "relaxed_in": "r²SCAN+rVV10", "starting_structure": "a calculated one from the Alexandria database"}, "ground_state": {"method": "r²SCAN+rVV10", "program": "dft", "energy_above_hull_meV_per_atom": 54, "magnetic_order": "none"}, "notes_on_the_results": {"notes": ["By Löwdin's projections, Cl1's p orbital along the axis of Vzz holds 1.81 electrons, and the two across it 1.96 each on average; Cl2's p orbital along the axis of Vzz holds 1.84 electrons, and the two across it 1.96 each on average. These counts move charge from anions to cations, so they compare only between sites with like neighbours, and to about 0.03 electron. In our tests an imbalance of under 0.2 electron followed the gradient poorly."]}, "run_times": {"this_property": ["r²SCAN+rVV10 single point with electric field gradients (15 atoms, 135 k-points): 31 s on 4 vCPUs (Intel Xeon).", "r²SCAN+rVV10 single point (15 atoms, 135 k-points): 34 s on 4 vCPUs (Intel Xeon).", "Together these used 4.3 vCPU-minutes."]}}